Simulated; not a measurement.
{"fragment": "CH3CH2CH3", "formula": "C3H8", "face": "HfN(100)", "about": "Part of a network of reactions for the thermal atomic layer deposition of HfN on itself. The slab was cut from the crystal at rev-vdW-DF2's lattice (a = 4.529 Å), and is 6.9 Å thick, with its lowest 50% of atoms held and Hf and N outermost. In rev-vdW-DF2 it had the lowest surface energy of 6 endings with the film's own formula, of 6 low-index faces that aren't polar, each in its smallest cell. In rev-vdW-DF2's tests of this slab with Cl, CO and an adatom, a finer k-mesh than the energies' moved an energy of adsorption by up to 0.02 eV (1.1%), a wider cell (where the site was the same) by 0.01 eV (0.6%), and more held layers by 0.07 eV (3.0%), where the percentages are of those energies' mean size. Its low work function can bring the program's warning of density in the vacuum, but 7.5 Å more vacuum moved the energies of NH₃, NH₂ and Br by at most 0.001 eV (0.1% of their binding). Vibrations are taken on a rigid slab, so by the reduced mass the stretch of a bond to one of its N, other than H's, can be a quarter or more too low.", "method": "Plane-wave PAW DFT. rev-vdW-DF2 made the structures and vibrations, from starts that learned potentials proposed, and r²SCAN+rVV10, optB88-vdW and RPBE are single points on those structures. optB88-vdW is close kin to rev-vdW-DF2, so their agreement shows little, and RPBE has no dispersion, so it binds large fragments too weakly. A star marks what is adsorbed. Each fragment is alone in its cell on a clean face, where a film that grows is crowded and rough. Energies are electronic, with no zero-point energy unless they say so. The slab is Hf40N40, with its lowest 40 atoms held, in a cell of 1.03 nm² by 25 Å, with a dipole correction. Its k-mesh is 2×2 shifted for structures and 3×3 for energies, which are extrapolated from a Gaussian smearing of 0.2 eV. Each energy had a search for lower electronic states. rev-vdW-DF2's also tested for a magnet, and the other methods have spin only where it found one. Free molecules and solids were relaxed in rev-vdW-DF2 too, in cells and meshes of their own, and each method has one cutoff for them and the slab. Atoms count as bonded within 1.22 times the sum of their covalent radii plus 0.1 Å, and hollows of different stacking aren't told apart. Wavenumbers are with the slab held still, so by the reduced mass the stretch of a bond to one of its atoms is too low, by up to about half where that atom is much the lighter.", "search": "The learned potential PET-MAD relaxed 112 starts, which were made by docking it at random sites. It then tried 64 changes to the lowest. Another learned potential relaxed 144 more starts. DFT relaxed 5 of the proposed structures.", "known_errors": ["Against 9 binding energies of H, O and small molecules on Ru, Rh and Ir, derived from measurements, the mean absolute error was 0.33 eV (29% of the mean size) in rev-vdW-DF2, 0.49 (43%) in r²SCAN+rVV10, 0.33 (29%) in optB88-vdW and 0.29 (25%) in RPBE. In rev-vdW-DF2, all of them were too strong. RPBE's error is mostly that of NH₃ and two alkanes, which it binds too weakly or not at all. In rev-vdW-DF2, 7 differences between them of over 0.2 eV (0.61 on average) were 25% off, and 100% had the right sign. So rev-vdW-DF2 missed our pass mark (0.2 eV and 25%, with differences under 50% off and 85% right in sign). Trends between faces are barely tested. No measured case had a halogen, a precursor or a large ligand, or was on Mo or a compound.", "A random 75 early fragments were searched again, about three times as hard and from another seed. In rev-vdW-DF2 that found a state over 0.1 eV lower (3% of a mean formation energy) in 6 of them, by at most 0.8 eV. The larger ones among them had had about 50 to 65 starts on PET-MAD, where later ones have 112."], "adsorption_energy_eV": {"reaction": "CH3CH2CH3(g) → CH3CH2CH3*", "rev-vdW-DF2": -0.4, "r²SCAN+rVV10": -0.55, "optB88-vdW": -0.48, "RPBE": 0.3, "range": "0.85 eV, 197% of their mean size (0.15 eV without RPBE)", "signs": "differ, but only by RPBE's"}, "formation_energy_eV": {"reaction": "3 CH4(g) → CH3CH2CH3* + 2 H2(g)", "rev-vdW-DF2": 0.94, "r²SCAN+rVV10": 0.96, "optB88-vdW": 0.85, "RPBE": 1.9, "range": "1.05 eV, 90% of their mean size (0.11 eV without RPBE)", "signs": "agree"}, "desorption": {"about": "Whole, by detailed balance with an ideal gas, assuming that every collision sticks with no barrier, on 15 sites a nm². It may react sooner. The adsorbate's atoms vibrate harmonically on a rigid slab, with imaginary modes and those under 50 cm⁻¹ raised to that, which understates the entropy of what is loosely bound.", "°C": [200, 300, 400], "rev-vdW-DF2_zero_point_change_on_adsorbing_eV": 0.01, "free_energy_of_adsorption_at_10_Pa_eV": {"rev-vdW-DF2": [0.73, 0.95, 1.17], "r²SCAN+rVV10": [0.58, 0.8, 1.02], "optB88-vdW": [0.64, 0.86, 1.08]}, "log10_rate_constant_per_s": {"rev-vdW-DF2": [11.8, 12.4, 12.8], "r²SCAN+rVV10": [10.2, 11.1, 11.7], "optB88-vdW": [10.9, 11.6, 12.1], "range": [1.6, 1.3, 1.1]}, "unbound_at_this_structure_or_too_weakly_bound_for_a_rate_in": ["RPBE"]}, "in_rev-vdW-DF2": {"bonded": "no bond to the slab", "bonds_to_the_slab_Å": "none, and the nearest contact is 2.63 Å", "own_bonds_Å": {"C1–C5": 1.53, "C5–C8": 1.53}, "bader_charge_e": -0.09, "bader_charges_e": {"C1": -0.01, "C5": 0.07, "C8": -0.01}, "work_function_eV": {"clean": 2.87, "with_it": 2.52}, "largest_move_of_a_slab_atom_Å": 0.01, "wavenumbers_cm-1": "51 57 61 92 101 134 265 273 364 744 850 884 909 1042 1121 1189 1284 1312 1324 1340 1417 1432 1441 1474 1481 2857 2858 2911 2915 2937 2973 2998 2999", "poses_and_their_eV_above_it_on_the_structures_mesh": [["no bond to the slab", 0.0], ["no bond to the slab", 0.03]], "structure_Å": "C1 0.00 0.00 2.97; H2 0.86 0.28 3.60; H3 -0.24 0.88 2.34; H4 0.34 -0.84 2.33; C5 -1.22 -0.42 3.80; H6 -1.50 0.41 4.47; H7 -0.93 -1.26 4.45; C8 -2.43 -0.82 2.96; H9 -3.29 -1.11 3.58; H10 -2.76 0.04 2.33; H11 -2.19 -1.69 2.32"}, "run_times": ["a search for a fragment's poses with the learned potential PET-MAD (91 atoms): 605 s on 16 vCPUs (Intel Xeon).", "relaxations with a learned potential, and not DFT (91 atoms): 27 s on one shared H100.", "rev-vdW-DF2 relaxation of a slab, 6 runs (80 to 91 atoms): 41 to 570 s each on 16 vCPUs (AMD EPYC, Intel Xeon).", "rev-vdW-DF2 single point on a slab, with a search for lower electronic states, 3 runs (80 to 91 atoms): 50 to 641 s each on 16 vCPUs (AMD EPYC, Intel Xeon).", "r²SCAN+rVV10 single point on a slab, with a search for lower electronic states, 2 runs (80 to 91 atoms): 185 to 411 s each on 16 vCPUs (AMD EPYC, Intel Xeon).", "optB88-vdW single point on a slab, with a search for lower electronic states, 2 runs (80 to 91 atoms): 68 to 168 s each on 16 vCPUs (AMD EPYC, Intel Xeon).", "RPBE single point on a slab, with a search for lower electronic states, 2 runs (80 to 91 atoms): 60 to 260 s each on 16 vCPUs (AMD EPYC, Intel Xeon).", "rev-vdW-DF2 force constants of an adsorbate by finite differences in the DFT code, 2 runs (91 atoms): 1,000 to 1,808 s each on 16 vCPUs (Intel Xeon)."]}